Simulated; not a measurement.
{"formula": "Na2LiTaS4", "space_group": "P-42m", "property": "spin–orbit splittings at the band edges", "method": {"name": "r²SCAN with spin–orbit coupling", "program": "dft", "known_error": "In our tests on 11 semiconductors with no atom heavier than tellurium, r²SCAN's split-off energies were typically 5% under the measured ones (in Carrier and Wei, arXiv:cond-mat/0403409), while its gaps are usually too narrow, and its spin splittings have had only one test against measurement (Sakano et al., arXiv:1205.3005)."}, "notes": ["The bands, and so the gap, were made self-consistent with spin–orbit coupling, with no atom moved.", "The remaining notes are on the crystal's structure and ground state.", "The gap in r²SCAN+rVV10 is typically 20 to 30% too narrow, by our tests."], "structure": {"cell": {"a": 6.82, "c": 6.043}, "sites": [["Na", "2e", 0.5, 0, 0], ["Li", "1b", 0.5, 0.5, 0.5], ["Ta", "1d", 0.5, 0.5, 0], ["S", "4n", 0.3099, 0.3099, 0.223]], "relaxed_in": "r²SCAN+rVV10", "starting_structure": "a calculated one from the Open Quantum Materials Database"}, "values": {"r²SCAN_gap_without_the_coupling_eV": 3.5, "r²SCAN_gap_with_the_coupling_eV": 3.48, "valence_top_at": "M", "conduction_bottom_at": "Γ", "valence_spin_splitting_meV": 0, "valence_spin_splitting_coefficient_α_eV_Å": "under 0.05", "conduction_spin_splitting_meV": 0, "conduction_spin_splitting_coefficient_α_eV_Å": 0.07}, "ground_state": {"method": "r²SCAN+rVV10", "program": "dft", "energy_above_hull_meV_per_atom": 106, "magnetic_order": "none"}, "notes_on_the_results": {"notes": ["Without the coupling, neither edge is a threefold level that lies clear of the other bands, so no split-off energy is given.", "Spins at the valence edge: the band's two branches lie within 1 meV of each other. Near M they have no splitting that is linear in k, or one with a coefficient under 0.05 eV Å. The fit gives about 0.005, which is too small to be resolved here.", "Spins at the conduction edge: the band's two branches lie within 1 meV of each other. Near Γ they part by 2αk, with a linear coefficient α of 0.07 eV Å across [0 0 1] and next to nothing along it. The spins turn the opposite way to k as k goes round the point, in Dresselhaus's pattern. Their component along any one axis makes up at most 50% of their squared length, with each direction of k weighted by its splitting squared. Rashba's pattern makes up 0% of the spins' squared length, with the same weights."]}, "run_times": {"this_property": ["r²SCAN single point, 2 runs (8 atoms): 9 s (36 k-points) and 29 s (128 k-points) on 4 vCPUs (Intel Xeon).", "r²SCAN single point with band energies, 2 runs (8 atoms, 36 k-points): 13 s (bands at 43 k-points) and 24 s (bands at 20 k-points) on 4 vCPUs (Intel Xeon).", "r²SCAN+SOC single point with band energies (8 atoms, 36 k-points, with a search for the band edges over many further k-points): 28 s on 16 vCPUs (Intel Xeon).", "Together these used 12 vCPU-minutes."]}}